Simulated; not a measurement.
{"film": "amorphous In–Zn oxide (In:Zn = 1:2)", "defect": "an oxygen vacancy", "method": "Plane-wave PAW DFT in VASP 6.6.1, with the potentials In_d, Ga_d_GW, Zn, O and H, at 450 eV, in a periodic amorphous cell of about 72 metal atoms, made self-consistent at the one k-point (¼, ¼, ¼). Each run begins with a rough one in PBEsol, which in a charged cell gives a BRMIX warning, as it starts from neutral atoms. Every run is a single point at a structure that r²SCAN relaxed in our DFT code, in a cell that a learned potential had quenched. A defect's structure is a minimum from a search about one site. It needn't be the lowest there, nor its charge the stable one. The cell has one defect for about 100 O, and a uniform background cancels any charge. Its O are matched to the perfect film's by the least movement, which also names any vacant site, and a distance from the defect is from the nearest of that site and its H. The O K edge is the absorption of X-rays by one O's 1s electron, in the dipole approximation, as the mean of three polarisations. The cell is made self-consistent, without spin, with a whole 1s electron or half of one taken from that O and from the cell, in the meta-GGA r²SCAN or LAK. With that density held, the empty levels are found at four special k-points. A line's energy is its level, plus the cost in total energy of the whole hole in the same functional, plus one constant for each method, which puts crystalline ZnO's highest peak at 537.6 eV, the median of seven published spectra, which span 1.1 eV. Lines are Gaussians, 1 eV wide at half height, and there are no vibrations or excitations of a second electron. Everything is for 528 to 548 eV. The edge is where the cross-section first reaches 0.25 Mb, the mean energy is weighted by it, and a peak is a maximum that stands out by 3% of the highest. An initial-state shift is the depth of r²SCAN's 1s level with no hole, less the mean in the perfect cell. For that, the levels of the half of the atoms that lie furthest from the defect are aligned with the perfect cell's. The O is the hydroxyl's, or at a vacancy the one within 4 Å whose level the vacancy changes most, up or down. It's compared with the O at the same site of the perfect film. A film's spectrum would be the mean over all its O. In, Ga and Zn count as bonded to O within 2.65, 2.35 and 2.5 Å, and to H within 2.45, 2.2 and 2.25, and H to O within 1.3.", "film's_making": "The film is modelled by 7 cubic, periodic and stoichiometric cells of 156 atoms, with no surface and no hydrogen of their own. A learned potential cooled each from a melt, at 10 K/ps from 1,900 to 700 K, at no pressure. 1 more of this film's cells was dropped for beginning to crystallise. r²SCAN relaxed the cells to zero pressure, though a cube keeps a shear stress of about 1 GPa, and aged them: it put a vacancy (neutral, and +2) or a proton at each O, or a hydride beside each metal atom, relaxed, undid that and relaxed again, and kept any form that was over 0.04 eV lower with no O–O or metal–metal bond. A wider search can still find lower ones. A sputtered or ALD film isn't made so, and its structure may differ.", "known_errors": "At three sites in r²SCAN with a whole hole, a 3×3×3 mesh in place of the four k-points changed the cross-section by 1% on average, and moved the edge and peaks by at most 0.1 eV, though a faint peak can come or go. No larger cell was tried, and no second code has repeated a spectrum.", "lab_check": "Six measured peaks of crystalline β-Ga₂O₃, In₂O₃ and Mg(OH)₂ were compared with our nearest ones. On the scale that we had fixed beforehand, from the highest peaks of ZnO and MgO, r²SCAN's with a whole hole were 1.0 eV off on average, or 30% of the peaks' spacing, which misses our bar of 15%. That matched different peaks of MgO, so after seeing the spectra we set the scale here on ZnO alone. On it the miss is 0.5 eV (15%) with a whole hole in either functional, which is no fresh test. Half a hole does as well on the oxides, but gives no separate first peak in the hydroxide. The heights weren't checked, and we found no measured spectrum of a film like these or of a defect.", "series": "O K edges: oxygen vacancies in amorphous In–Zn oxide (In:Zn = 1:2)", "cell": {"name": "cell 2, site 96", "atoms_with_no_defect": "In24 Zn48 O84", "side_Å": 12.53, "film's_density_g/cm³": 6.17}, "charge": "0", "metals_about_the_vacant_site_in_the_perfect_film": "In2Zn2", "atoms_within_4_Å_of_the_defect_or_described_below,_by_their_numbers_in_this_cell,_xyz_in_Å": "the vacant site: 0.00 0.00 0.00; In 18: -0.58 -1.06 -0.86; Zn 41: -1.31 0.23 1.35; O 85: 0.15 1.64 1.77; In 3: 0.66 2.50 -0.01; O 140: -0.74 0.57 -2.47; O 134: 1.88 -0.84 1.78; Zn 33: 0.10 -1.89 2.29; Zn 42: 2.98 -0.19 0.02; O 152: -2.90 1.12 0.48; O 104: 0.25 -2.20 -2.41; O 122: 1.42 2.34 -1.92; O 125: 2.87 1.66 0.59; O 74: -1.36 3.05 -0.78; O 97: 2.86 -0.64 -1.79; In 15: -2.67 1.44 -1.72; O 118: -1.75 -3.04 -0.67; In 10: 2.12 1.18 2.63; O 124: -1.83 0.09 3.15; Zn 53: 2.20 0.81 -2.89; O 139: -1.91 -2.55 2.08; Zn 59: -2.38 2.93 1.05; O 109: 0.63 -3.60 1.43; O 92: -3.31 -0.52 -2.11", "about_this_form": ["A wider search in r²SCAN has since found a lower form at this site and charge."], "O": "atom 92", "is": "the most changed O within 4 Å", "neighbours_(and_how_many_O_each_metal_has)": "Zn at 1.92 Å (4 O), Zn at 1.95 Å (4 O), In at 2.09 Å (6 O)", "from_the_defect_Å": 3.96, "in_the_perfect_film": "Zn at 2.01 Å (4 O), Zn at 2.03 Å (4 O), In at 2.21 Å (6 O), In at 2.23 Å (5 O)", "moved_from_there_Å": 0.22, "initial-state_shift_in_r²SCAN_eV": -0.63, "of_which_the_change_from_the_perfect_film_eV": -0.66, "absorption_in_the_perfect_film": {"cross-section_in_Mb_at_every_0.5_eV_from_528_eV": {"r²SCAN, whole hole": "0.00 0.00 0.00 0.00 0.01 0.04 0.13 0.34 0.75 1.02 0.99 0.88 0.77 0.70 0.63 0.59 0.57 0.55 0.54 0.58 0.65 0.66 0.61 0.58 0.54 0.51 0.47 0.44 0.43 0.41 0.41 0.44 0.47 0.45 0.41 0.39 0.40 0.41 0.43 0.45 0.42", "r²SCAN, half a hole": "0.00 0.00 0.00 0.01 0.04 0.09 0.20 0.42 0.71 0.94 1.06 1.01 0.91 0.82 0.78 0.74 0.70 0.67 0.68 0.74 0.77 0.74 0.74 0.71 0.67 0.61 0.56 0.54 0.52 0.49 0.51 0.55 0.55 0.50 0.46 0.46 0.47 0.50 0.52 0.51 0.45", "LAK, whole hole": "0.00 0.00 0.00 0.00 0.01 0.05 0.14 0.37 0.78 1.01 0.98 0.87 0.75 0.68 0.60 0.56 0.55 0.53 0.51 0.55 0.62 0.63 0.60 0.57 0.52 0.49 0.44 0.41 0.41 0.40 0.40 0.44 0.46 0.45 0.41 0.39 0.39 0.41 0.42 0.43 0.41"}, "peaks_in_eV_(and_Mb)": {"r²SCAN, whole hole": "532.6 (1.03), 538.3 (0.67), 544.0 (0.47)", "r²SCAN, half a hole": "533.1 (1.06), 537.9 (0.77), 543.7 (0.56), 547.2 (0.52)", "LAK, whole hole": "532.6 (1.02), 538.3 (0.64), 544.0 (0.46)"}, "edge_eV": {"r²SCAN, whole hole": 531.34, "r²SCAN, half a hole": 531.15, "LAK, whole hole": 531.29}, "mean_energy_eV": {"r²SCAN, whole hole": 538.51, "r²SCAN, half a hole": 538.59, "LAK, whole hole": 538.47}}, "absorption_with_the_defect": {"cross-section_in_Mb_at_every_0.5_eV_from_528_eV": {"r²SCAN, whole hole": "0.00 0.00 0.00 0.01 0.03 0.08 0.18 0.34 0.58 0.84 0.91 0.76 0.68 0.69 0.67 0.58 0.54 0.58 0.64 0.68 0.66 0.60 0.59 0.60 0.61 0.57 0.48 0.41 0.40 0.40 0.41 0.45 0.47 0.42 0.40 0.40 0.40 0.42 0.42 0.41 0.41", "r²SCAN, half a hole": "0.00 0.00 0.01 0.03 0.07 0.14 0.25 0.39 0.59 0.81 0.86 0.79 0.80 0.84 0.78 0.66 0.66 0.71 0.77 0.76 0.72 0.72 0.74 0.77 0.76 0.68 0.57 0.51 0.48 0.47 0.52 0.56 0.52 0.48 0.47 0.47 0.48 0.48 0.46 0.45 0.46", "LAK, whole hole": "0.00 0.00 0.00 0.01 0.03 0.09 0.19 0.35 0.61 0.85 0.89 0.74 0.66 0.68 0.65 0.56 0.51 0.55 0.62 0.66 0.64 0.59 0.58 0.58 0.59 0.54 0.45 0.40 0.39 0.39 0.40 0.45 0.46 0.42 0.40 0.40 0.39 0.40 0.40 0.40 0.40"}, "peaks_in_eV_(and_Mb)": {"r²SCAN, whole hole": "532.8 (0.92), 537.6 (0.69), 543.8 (0.47)", "r²SCAN, half a hole": "532.8 (0.87), 534.5 (0.84), 537.2 (0.78), 539.7 (0.77), 543.5 (0.56)", "LAK, whole hole": "532.8 (0.91), 537.5 (0.66), 543.8 (0.46)"}, "edge_eV": {"r²SCAN, whole hole": 531.25, "r²SCAN, half a hole": 530.99, "LAK, whole hole": 531.21}, "mean_energy_eV": {"r²SCAN, whole hole": 538.61, "r²SCAN, half a hole": 538.69, "LAK, whole hole": 538.57}}, "change_from_the_perfect_film_eV": {"edge": {"r²SCAN, whole hole": -0.09, "r²SCAN, half a hole": -0.16, "LAK, whole hole": -0.08}, "mean energy": {"r²SCAN, whole hole": 0.1, "r²SCAN, half a hole": 0.1, "LAK, whole hole": 0.1}}, "run_times": ["r²SCAN ground state, with core levels and field gradients, in VASP, 2 runs (155 to 156 atoms): 489 to 508 s each on 16 vCPUs (AMD EPYC, Intel Xeon).", "r²SCAN single point with a core hole, and its absorption at that density, in VASP, 2 runs (155 to 156 atoms): 1,124 to 2,263 s each on 16 vCPUs (AMD EPYC).", "r²SCAN single point with half a core hole, and its absorption at that density, in VASP, 2 runs (155 to 156 atoms): 1,072 to 2,741 s each on 16 vCPUs (AMD EPYC, Intel Xeon).", "LAK single point with a core hole, and its absorption at that density, in VASP, 2 runs (155 to 156 atoms): 1,293 to 2,289 s each on 16 vCPUs (AMD EPYC).", "LAK ground state, with core levels and field gradients, in VASP, 2 runs (155 to 156 atoms): 753 to 862 s each on 16 vCPUs (AMD EPYC, Intel Xeon)."]}